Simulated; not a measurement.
{"formula": "C15H10Cl2N4O2", "space_group": "P-1", "property": "effective masses", "method": {"name": "r²SCAN+rVV10 without spin–orbit coupling or phonons, as the bare bands' conductivity masses, averaged over each edge's carriers at 300 K", "program": "The DFT code and BoltzTraP2 26.3.1"}, "notes": ["A carrier's mass is the harmonic mean over directions.", "The distance to the next band is the least at one k-point, among the states within 0.1 eV of the edge.", "Values are capped at 50 mₑ. A heavier mass is only rough, and the interpolation's noise can make it far too light.", "Coordinates of k are in the reciprocal axes of the conventional cell.", "The remaining notes are on the crystal's structure and ground state.", "In a crystal of molecules, the gap in r²SCAN+rVV10 was typically 35 to 45% narrower than by G₀W₀ in our tests."], "caution": "Some of these results are doubtful; see the notes after them.", "values": {"electron_mass_mₑ": 5.9, "electron_masses_by_direction_mₑ": {"at 5° from the normal to the bc plane": 3.1, "at 16° from the normal to the ab plane": 6.4, "at 10° from b": 26}, "electron_density_of_states_mass_mₑ": 6.8, "effective_density_of_conduction_states_at_300_K_per_cm3": 4.4e+20, "conduction_bottom_at": "near k = (0.05, 0.24, −0.23)", "distance_to_the_next_conduction_band_eV": 0.0, "hole_mass_mₑ": 9.9, "hole_masses_by_direction_mₑ": {"at 4° from a": 3.9, "at 5° from the normal to the ac plane": 34, "at 11° from c": "over 50"}, "hole_density_of_states_mass_mₑ": 9.8, "effective_density_of_valence_states_at_300_K_per_cm3": 7.7e+20, "valence_top_at": "zone-boundary point k = (0, 0.5, −0.5)", "distance_to_the_next_valence_band_eV": 0.0}, "structure": {"cell": {"a": 6.793, "b": 7.708, "c": 14.227, "alpha": 101.37, "beta": 101.31, "gamma": 91.09}, "sites": [["C", "2i", 0.042, 0.1622, 0.1164], ["C", "2i", 0.1773, 0.1986, 0.2067], ["C", "2i", 0.1901, 0.2236, 0.3782], ["C", "2i", 0.2107, 0.4065, 0.4056], ["C", "2i", 0.2159, 0.1144, 0.4459], ["C", "2i", 0.2578, 0.4856, 0.505], ["C", "2i", 0.262, 0.1965, 0.544], ["C", "2i", 0.2665, 0.2963, 0.0495], ["C", "2i", 0.2751, 0.683, 0.5362], ["C", "2i", 0.2827, 0.3794, 0.5745], ["C", "2i", 0.3008, 0.7711, 0.209], ["C", "2i", 0.3477, 0.0622, 0.7753], ["C", "2i", 0.352, 0.822, 0.128], ["C", "2i", 0.3987, 0.325, 0.1397], ["C", "2i", 0.4019, 0.1219, 0.6966], ["H", "2i", 0.1021, 0.9089, 0.8925], ["H", "2i", 0.1278, 0.7372, 0.5198], ["H", "2i", 0.189, 0.4886, 0.3512], ["H", "2i", 0.1968, 0.9717, 0.4229], ["H", "2i", 0.2031, -0.0083, 0.7652], ["H", "2i", 0.2489, 0.7957, 0.0576], ["H", "2i", 0.3049, 0.3383, 0.9868], ["H", "2i", 0.3176, 0.4402, 0.6516], ["H", "2i", 0.3355, 0.724, 0.6145], ["H", "2i", 0.3732, 0.7413, 0.4969], ["O", "2i", 0.1226, 0.1378, 0.2811], ["O", "2i", 0.2682, 0.0866, 0.6109], ["N", "2i", 0.0878, 0.2129, 0.0393], ["N", "2i", 0.3567, 0.2795, 0.2183], ["N", "2i", 0.4208, 0.7963, 0.2959], ["N", "2i", 0.4701, 0.0923, 0.8623], ["Cl", "2i", 0.0629, 0.6709, 0.1978], ["Cl", "2i", 0.3625, 0.5769, 0.85]], "relaxed_in": "r²SCAN+rVV10", "starting_structure": "a measured one from the Crystallography Open Database"}, "ground_state": {"method": "r²SCAN+rVV10", "program": "dft", "energy_above_hull_meV_per_atom": 355, "magnetic_order": "none"}, "notes_on_the_results": {"notes": ["The conduction band comes within 0.02 eV of its bottom at the zone-boundary point k = (0, 0.5, −0.5) too.", "Holes, whose edge lies at the zone-boundary point k = (0, 0.5, −0.5): 3.91 mₑ at 4° from a, 33.6 at 5° from the normal to the ac plane and 58 at 11° from c, with a harmonic mean of 9.91. Their density-of-states mass, with all bands and valleys, is 9.78 mₑ. At the edge's own wavevector, the next band lies 0.06 eV lower. Among the states within 0.1 eV of the edge, that vertical distance falls to zero.", "HSE06 puts the conduction bottom at Γ, so the electrons' masses may differ from these.", "HSE06 puts the valence top at Γ, so the holes' masses may differ from these.", "The remaining notes are on the crystal's structure and ground state.", "Its volume ends 5% smaller than in the measured structure from which it began. The calculation leaves out thermal and zero-point expansion."], "on_the_method": {"known_error": "We have no test on crystals of molecules or on bands as narrow as its electrons' and holes', whose masses depend strongly on the functional, and whose real carriers often hop as small polarons."}}, "run_times": {"this_property": ["r²SCAN+rVV10 single point with band energies, 6 runs (66 atoms, 18 k-points): from 6 s (bands at 2 k-points) to 79 s (bands at 320 k-points) on 16 vCPUs, summing to 4.3 min.", "BoltzTraP2, band interpolation and Boltzmann transport (66 atoms, 8 bands, 379 irreducible k-points): 5 s on 4 vCPUs (Intel Xeon).", "Together these used 69 vCPU-minutes."]}}